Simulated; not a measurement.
{"formula": "NbSi2", "space_group": "P6_222", "property": "Bader charges", "method": {"name": "r²SCAN, with Bader's analysis of the density", "program": "our DFT code", "known_error": "In our tests on over 100 crystals, our DFT code's and VASP's mean charges of an element differed by 0.01 e in the median, and by about 0.3 e at most, in perchlorates, where our DFT code's match a calculation with all the electrons."}, "notes": ["A Bader charge is not an oxidation state: in a salt it's usually smaller, and in an alloy it also counts how the atoms share the space.", "Our own script averages the atoms' charges, and gives any maximum of the density on a bond between two like atoms of a non-metal or metalloid to those atoms.", "Electrons between the atoms, as in an electride, count as an atom's unless the density has a maximum there."], "structure": {"cell": {"a": 4.796, "c": 6.579}, "sites": [["Nb", "3c", 0.5, 0, 0], ["Si", "6i", 0.1584, 0.3168, 0]], "relaxed_in": "r²SCAN", "starting_structure": "a measured one from the Crystallography Open Database"}, "values": {"mean_charges_e": {"Nb": 0.9, "Si": -0.45}, "mean_basin_volumes_Å3": {"Nb": 13.7, "Si": 15.0}}, "ground_state": {"method": "r²SCAN", "program": "our DFT code", "energy_above_hull_meV_per_atom": 0, "magnetic_order": "none"}, "run_times": {"this_property": ["Our DFT code, r²SCAN single point with Bader charges (9 atoms, 968 k-points): 28 s on 4 vCPUs (Intel Xeon)."]}}